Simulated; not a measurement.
{"formula": "BaAu2Ge2", "space_group": "I4/mmm", "property": "plasma frequency and Fermi velocity", "method": {"name": "r²SCAN", "program": "The DFT code and BoltzTraP2 26.3.1", "known_error": "In our tests on 28 metals, its plasma frequencies missed the measured ones by 13% in the median and were mostly too high, most of all in the magnets Fe and FeSn, at 1.7 and 2.6 times the measured."}, "notes": ["BoltzTraP2 interpolated the bands from 1221 irreducible k-points. The sums over the Fermi surface are at 300 K, without spin–orbit coupling. The plasma frequency is Drude's, unscreened. All electrons are taken to have one mean free path λ, which isn't calculated. Correlations that make electrons heavier are left out."], "caution": "The crystal's structure or ground state is in some doubt; see the notes after the results.", "values": {"plasma_frequency_eV": 5.85, "rms_fermi_velocity_1e5_m_per_s": 8.37, "resistivity_times_mean_free_path_1e-16_ohm_m2": 12.5, "lowest_plasma_frequency_eV": 3.88, "highest_plasma_frequency_eV": 6.63, "resistivity_times_mean_free_path_along_best_axis_1e-16_ohm_m2": 9.99, "resistivity_times_mean_free_path_along_worst_axis_1e-16_ohm_m2": 25.5}, "structure": {"cell": {"a": 4.674, "c": 10.665}, "sites": [["Ba", "2a", 0, 0, 0], ["Au", "4e", 0, 0, 0.3641], ["Ge", "4d", 0, 0.5, 0.25]], "relaxed_in": "r²SCAN", "starting_structure": "a calculated one from the Alexandria database"}, "ground_state": {"method": "r²SCAN", "program": "dft", "energy_above_hull_meV_per_atom": 47, "magnetic_order": "none"}, "notes_on_the_results": {"notes": ["The plasma frequency is 6.63 eV in the ab plane and 3.88 along c, with a root mean square of 5.85. On their own k-mesh, these sums have 0.44 states per eV and atom at the Fermi level.", "The resistivity times λ is 9.99 × 10⁻¹⁶ Ω m² in the ab plane and 25.5 along c, with a harmonic mean of 12.5.", "The remaining notes are on the crystal's structure and ground state.", "Another structure of this formula, one built by analogy with a form of BaAu₂Sn₂, in space group P4/nmm, lies 39 meV per atom below the crystal."]}, "run_times": {"this_property": ["r²SCAN single point with band energies, 5 runs (5 atoms, 400 k-points): from 11 s (bands at 66 k-points) to 23 s (bands at 320 k-points) on 4 vCPUs, summing to 93 s.", "r²SCAN single point with band energies, 2 runs (5 atoms, 400 k-points): 7 s (bands at 399 k-points) and 13 s (bands at 1,221 k-points) on 16 vCPUs (AMD EPYC).", "BoltzTraP2, band interpolation and Boltzmann transport, 4 runs (5 atoms): from 9 s (3 bands, 66 irreducible k-points) to 17 s (4 bands, 1,221 irreducible k-points) on 4 vCPUs (Intel Xeon), summing to 47 s.", "Together these used 15 vCPU-minutes."]}}